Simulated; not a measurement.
{"formula": "CaCoP", "space_group": "P4/nmm", "property": "orbital make-up of the electronic states", "method": {"name": "r²SCAN+rVV10, with Löwdin's projections of the states", "program": "our DFT code", "known_error": "In our tests on 61 crystals, our DFT code and VASP agreed within 0.05 eV on a centre and 1 point on a share nine times in ten, but another choice of orbitals often changes a share by 10 to 60% of itself, and typically moves a centre by 0.1 eV, or by 0.3 for an early metal's d and 0.7 for a metal's p."}, "notes": ["Our DFT code projects the states on free atoms' orbitals, made orthogonal by Löwdin's method, and our own script averages over energy, so counts and shares are approximate.", "A shell's centre is the mean energy of the middle 80% of its filled states, over all its element's atoms, and its marks are the means around their 10% and 90% points. Its count includes its share of the bonds, so a formally empty shell has one too.", "Energies are from the Fermi level, and states are counted down to −12 eV, or −17 for P 3p. A shell may have gaps between its marks, so its centre is a mean and needn't be a level. Weight in a distant band can pull a mark far out, and the centre too.", "Densities of states are of both spins, and are converged to about 5%, except beside narrow peaks and in dips. Those at the Fermi level are averaged over about 0.1 eV, so beside a steep edge they take in its tail.", "The rest of the states lies in shells that aren't named, such as most elements' outer s, or in no orbital, as between the atoms. Most metals' empty p shells aren't projected on, so their neighbours' counts and shares take in part of that weight.", "The empty d shell of Ca is projected on for the shares, and not for the counts.", "The d shell of Ca is wide enough to take in part of the neighbours' states, so its weight at the Fermi level can be too high.", "The remaining notes are on the crystal's structure and ground state.", "r²SCAN puts the magnetic metals Cr, Fe and Co too low in energy beside many of their compounds, so one that has been made can seem unstable, most of all where that element is among its competing phases.", "r²SCAN+rVV10 can give a metal moments that are too large, or that the real one lacks, and can choose the wrong order."], "caution": "The crystal's structure or ground state is in some doubt; see the notes after the results.", "values": {"filled_shells": {"Co 3d": {"electrons_per_atom": 8.0, "centre_eV": -2.23, "lower_mark_eV": -4.7, "upper_mark_eV": -0.7}, "P 3p": {"electrons_per_atom": 4.1, "centre_eV": -4.43, "lower_mark_eV": -6.1, "upper_mark_eV": -1.7}}, "states_at_the_fermi_level_per_eV_per_atom": 0.47, "mean_states_per_eV_per_atom_in_ranges_from_the_fermi_level": {"−1.5 to 0 eV": 0.82, "−0.3 to 0 eV": 0.53, "0 to 0.3 eV": 0.46, "0 to 1.5 eV": 0.66}, "shares_at_the_fermi_level_percent": {"Co 3d": 47, "Ca 3d": 21, "P 3p": 19, "the rest": 12}, "states_at_the_fermi_level_per_eV_per_atom_of_its_element": {"Ca 3d": 0.3, "Co 3d": 0.66, "P 3p": 0.27}}, "structure": {"origin_choice": 2, "cell": {"a": 3.755, "c": 7.96}, "sites": [["Ca", "2c", 0.25, 0.25, 0.3029], ["Co", "2a", 0.75, 0.25, 0], ["P", "2c", 0.25, 0.25, 0.8533]], "relaxed_in": "r²SCAN+rVV10", "starting_structure": "a calculated one from the Alexandria database"}, "ground_state": {"method": "r²SCAN+rVV10", "program": "our DFT code", "energy_above_hull_meV_per_atom": 97, "magnetic_order": "ferromagnetic", "kind_of_order_is_decided_in_this_method": false}, "notes_on_the_results": {"notes": ["Within 1.5 eV of the Fermi level the density of states, per eV and atom and averaged over about 0.1 eV, is highest (1.55) at the lower end of that range. Within 1.5 eV of the Fermi level it is lowest (0.43) at +0.45 eV.", "The remaining notes are on the crystal's structure and ground state.", "The magnetic order is undecided, since the lowest states are too close to rank with confidence."]}, "run_times": {"this_property": ["Our DFT code, r²SCAN+rVV10 single point with density of states, 2 runs (6 atoms, 500 k-points, 2,916-point k-mesh for the density of states, spin-polarised): 22 to 24 s each on 16 vCPUs.", "Of these, the runs added for the analysis of the shells (methods run: r²SCAN+rVV10) used 6.4 vCPU-minutes.", "Of these, the runs added for the analysis of the Fermi level (methods run: r²SCAN+rVV10) used 5.9 vCPU-minutes.", "A calculation may also rest on runs that weren't added for it."]}}